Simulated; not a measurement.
{"formula": "MgSn", "space_group": "Pmmn", "property": "Bader charges", "method": {"name": "r²SCAN, with Bader's analysis of the density", "program": "our DFT code", "known_error": "In our tests on over 100 crystals, our DFT code's and VASP's mean charges of an element differed by 0.01 e in the median, and by about 0.3 e at most, in perchlorates, where our DFT code's match a calculation with all the electrons."}, "notes": ["Sites are numbered by element in the order of the structure's list, and are given only where an element's atoms differ by 0.05 e or more.", "A Bader charge is not an oxidation state: in a salt it's usually smaller, and in an alloy it also counts how the atoms share the space.", "Our own script averages the atoms' charges, and gives any maximum of the density on a bond between two like atoms of a non-metal or metalloid to those atoms.", "Electrons between the atoms, as in an electride, count as an atom's unless the density has a maximum there.", "The values leave out spin–orbit coupling.", "The remaining notes are on the crystal's structure and ground state.", "r²SCAN puts grey tin, the reference for Sn, about 0.1 eV per atom too far below white tin, the metal (against the real difference in Mehl et al., arXiv:2010.07168). So a metal's formation energy can be about 0.1 eV too high for each Sn atom, as our fit to measured intermetallics also finds, with a wide scatter. That changes its energy above the hull only where elemental Sn is a competing phase."], "caution": "The crystal's structure or ground state is in some doubt; see the notes after the results.", "structure": {"origin_choice": 2, "cell": {"a": 3.547, "b": 16.705, "c": 4.898}, "sites": [["Mg", "2a", 0.25, 0.25, 0.1328], ["Mg", "4e", 0.25, 0.5849, 0.6108], ["Sn", "2b", 0.25, 0.75, 0.3635], ["Sn", "4e", 0.25, 0.0766, 0.8888]], "relaxed_in": "r²SCAN", "starting_structure": "a calculated one from the Alexandria database"}, "values": {"mean_charges_e": {"Mg": 1.49, "Sn": -1.49}, "charges_of_unlike_sites_e": {"Sn1": -1.66, "Sn2": -1.4}, "mean_basin_volumes_Å3": {"Mg": 7.9, "Sn": 40.5}}, "ground_state": {"method": "r²SCAN", "program": "our DFT code", "energy_above_hull_meV_per_atom": 125, "magnetic_order": "none"}, "notes_on_the_results": {"notes": ["The remaining notes are on the crystal's structure and ground state.", "Another structure of this formula, one from the Materials Project in space group R-3m, lies 21 meV per atom below the crystal."]}, "run_times": {"this_property": ["Our DFT code, r²SCAN single point with Bader charges (12 atoms, 280 k-points): 56 s on 4 vCPUs (Intel Xeon)."]}}